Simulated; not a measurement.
{"title": "The residual resistivity of Ir (fcc) with F on sites of Ir, 5.8 for each 100 of all its sites", "composition, at.%": {"Ir": 94.2, "F": 5.8}, "the perfect crystal": "Ir (fcc), Fm-3m (225)", "series": ["The residual resistivity of Ir (fcc) with F on sites of Ir", "The residual resistivity of Ir (fcc) with defects, about 6 for each 100 of all the crystal's sites", "The residual resistivity of metals with F on sites of the host, about 6 for each 100 of all the crystal's sites"], "method": "The Kubo–Greenwood formula, summed by our own script on the levels and velocities of plane-wave PAW DFT in VASP 6.6.1, in r²SCAN, PBEsol and LDA, all on structures that PBEsol relaxed at 520 eV on 2×2×2 k-points. Each method has one self-consistent run on each cell, on 8 other inequivalent k-points, at 400 eV, with a Gaussian smearing of 0.1 eV and the PBE PAW datasets F and Ir. The runs have no spin, and no moments were tried. A periodic cell conducts perfectly by itself, so each one's conductivity, as a mean over directions, was summed with an added scattering rate η of 0.1 to 0.5 eV (a Lorentzian's half width), and fitted to 1/(ρ + aη) + cη. The result is the cells' mean ρ, and the extrapolation is our own. The atoms are at rest, so it leaves out phonons, as well as grain boundaries, surfaces, spin–orbit coupling and localisation beyond the cell.", "structures found by": "Three supercells of different shapes each had 208 Ir sites. In each, 12 random Ir atoms were replaced by F. Each cell was shaken and relaxed on the learned potential PET-MAD, and PBEsol then relaxed its atoms and its cell. The disorder is frozen in, and wasn't annealed. We didn't calculate whether the crystal would hold so much, or would hold it in this form, so a real film may instead have other defects, clusters or a second phase.", "our tests": "We compared about 680 of our results with about 3 defects for each 100 sites, in PBEsol, with the dilute limit by another method and program, which they needn't match exactly. In hosts with ample carriers, about 530 defects with no spin gave a median of 0.99 times that limit, with four fifths between 0.78 and 1.22 times, and all between 0.3 and 2.5. Another 70 weak scatterers, whose limit is under 5 µΩ·cm, gave 0.8 to 2.3 times, and 34 that were run with spin 0.2 to 1.9. In semimetals and other hosts with few carriers, 46 gave 0.1 to 3.3 times. That leaves out the cases that we call unresolved and ten whose guests lay in another place, and no larger amount was compared. The functionals share these errors, so their spread is no bound on them.", "lab check": "This method narrowly passed its lab check on crystals. r²SCAN (or PBEsol, for three with moments) was off by a factor of 1.32 on average, where our limit for passing is 1.35, against the measured residual resistivities of 21 crystals with 2 to 26% of vacancies or solutes. It gave 0.6 to 1.3 times the measured value, but 3.5 times for one nitride whose perfect crystal is unstable. It put in the right order all ten pairs that differ only in amount, and whose measured values differ by over 20%. None had interstitials or exchanged atoms, and none was of NiAl, TiN, Ru, Mo, Rh or Ir.", "doubts": ["Some of these results are doubtful; see the notes after them."], "results": {"r²SCAN": {"the residual resistivity, in µΩ·cm": 27.9, "the same from each cell alone, µΩ·cm": [28.1, 28.1, 27.3], "the same from η of 0.2 to 0.6 eV, µΩ·cm": 28.4, "the same for the perfect crystal, which should give zero, µΩ·cm": 0.1, "states at the Fermi level, per eV and atom": 0.87, "the perfect crystal's states there": 0.81}, "PBEsol": {"the residual resistivity, in µΩ·cm": 27.3, "the same from each cell alone, µΩ·cm": [27.6, 27.8, 26.6], "the same from η of 0.2 to 0.6 eV, µΩ·cm": 27.9, "the same for the perfect crystal, which should give zero, µΩ·cm": 0.1, "states at the Fermi level, per eV and atom": 0.92, "the perfect crystal's states there": 0.84}, "LDA": {"the residual resistivity, in µΩ·cm": 27.1, "the same from each cell alone, µΩ·cm": [27.3, 27.5, 26.3], "the same from η of 0.2 to 0.6 eV, µΩ·cm": 27.6, "the same for the perfect crystal, which should give zero, µΩ·cm": 0.1, "states at the Fermi level, per eV and atom": 0.92, "the perfect crystal's states there": 0.84}}, "the methods' range, as % of their mean": 3, "the resistivity over the number of defects for each 100 of all the sites, µΩ·cm": {"r²SCAN": 4.8, "PBEsol": 4.7, "LDA": 4.7}, "each element's rough share of the states at the Fermi level within the atoms' spheres, in r²SCAN, %": {"Ir": 99, "F": 1}, "the relaxed cells, in PBEsol": {"density, g/cm³": 21.6, "the perfect crystal's density, g/cm³": 22.6, "swelling over the perfect crystal with as many sites, % by volume (unsure by 0.5 points or more)": -0.5, "the largest principal strain of any cell against the perfect crystal, at equal volumes, % (unsure by up to 2 points)": 0.2, "rms move of the atoms from their sites, Å": 0.17, "shortest and typical distance from an atom of the first element to the nearest of the second, Å": {"F–F": [2.16, 3.1], "F–Ir": [2.06, 2.23], "Ir–Ir": [2.57, 2.66]}}, "the first cell": {"vectors, Å": [[3.824, -9.561, 9.572], [3.834, -7.647, -11.487], [13.403, 5.737, -0.006]], "atoms, Å": [["F", 17.57, -11.87, -2.09], ["F", 9.39, -7.25, -5.96], ["F", 11.97, -11.9, -0.45], ["F", 15.72, -7.41, -0.19], ["F", 12.82, -10.95, 1.41], ["F", 11.02, -12.76, 1.37], ["F", 6.04, -9.35, -4.1], ["F", 15.06, 0.28, -3.33], ["F", 14.97, 0.36, -0.41], ["F", 7.68, -2.25, -2.13], ["F", 7.95, -3.15, 4.17], ["F", 9.19, -4.43, 5.38], ["Ir", 17.23, -3.82, -9.55], ["Ir", 17.23, -5.75, -7.65], ["Ir", 17.23, -7.65, -5.75], ["Ir", 15.28, -11.49, -3.84], ["Ir", 17.24, -9.57, -3.85], ["Ir", 19.13, -7.64, -3.81], ["Ir", 15.32, -13.41, -1.91], ["Ir", 19.15, -9.57, -1.91], ["Ir", 11.48, -5.74, -9.56], ["Ir", 13.4, -3.85, -9.52], ["Ir", 15.32, -1.9, -9.53], ["Ir", 9.52, -9.53, -7.61], ["Ir", 11.49, -7.69, -7.66], ["Ir", 13.39, -5.75, -7.65], ["Ir", 15.33, -3.82, -7.64], ["Ir", 9.56, -11.46, -5.71], ["Ir", 11.36, -9.48, -5.67], ["Ir", 13.38, -7.68, -5.74], ["Ir", 15.32, -5.74, -5.72], ["Ir", 17.23, -3.84, -5.73], ["Ir", 9.56, -13.39, -3.82], ["Ir", 11.47, -11.47, -3.78], ["Ir", 13.41, -9.58, -3.86], ["Ir", 15.32, -7.66, -3.81], ["Ir", 17.26, -5.72, -3.83], ["Ir", 9.55, -15.32, -1.9], ["Ir", 11.46, -13.44, -1.93], ["Ir", 13.5, -11.44, -1.98], ["Ir", 15.39, -9.6, -1.94], ["Ir", 17.26, -7.69, -1.95], ["Ir", 15.33, -11.47, -0.02], ["Ir", 17.23, -9.62, -0.03], ["Ir", 19.12, -7.65, 0.01], ["Ir", 5.75, -7.66, -9.55], ["Ir", 7.65, -5.74, -9.55], ["Ir", 9.66, -3.92, -9.56], ["Ir", 5.75, -9.57, -7.62], ["Ir", 7.63, -7.64, -7.67], ["Ir", 9.51, -5.66, -7.66], ["Ir", 11.46, -3.82, -7.65], ["Ir", 13.37, -1.92, -7.66], ["Ir", 15.31, -0.01, -7.63], ["Ir", 5.75, -11.5, -5.74], ["Ir", 7.68, -9.55, -5.73], ["Ir", 11.5, -5.75, -5.72], ["Ir", 13.39, -3.84, -5.75], ["Ir", 15.3, -1.92, -5.71], ["Ir", 7.66, -11.49, -3.8], ["Ir", 9.54, -9.55, -3.81], ["Ir", 11.5, -7.68, -3.83], ["Ir", 13.4, -5.75, -3.83], ["Ir", 15.35, -3.82, -3.81], ["Ir", 7.67, -13.4, -1.89], ["Ir", 9.56, -11.48, -1.9], ["Ir", 11.49, -9.56, -1.91], ["Ir", 13.42, -7.68, -1.9], ["Ir", 15.31, -5.71, -1.95], ["Ir", 17.27, -3.83, -1.93], ["Ir", 7.64, -15.3, 0.02], ["Ir", 9.54, -13.45, -0.02], ["Ir", 13.56, -9.48, -0.06], ["Ir", 17.26, -5.72, 0.01], ["Ir", 15.33, -9.56, 1.9], ["Ir", 17.24, -7.66, 1.94], ["Ir", 3.81, -7.66, -7.63], ["Ir", 5.74, -5.76, -7.62], ["Ir", 5.74, -7.63, -5.77], ["Ir", 7.62, -5.64, -5.76], ["Ir", 9.56, -3.85, -5.73], ["Ir", 11.45, -1.92, -5.77], ["Ir", 13.42, -0.02, -5.73], ["Ir", 7.68, -7.64, -3.81], ["Ir", 9.57, -5.75, -3.8], ["Ir", 11.47, -3.84, -3.84], ["Ir", 13.4, -1.94, -3.85], ["Ir", 5.77, -11.46, -1.92], ["Ir", 7.68, -9.55, -1.87], ["Ir", 9.58, -7.66, -1.91], ["Ir", 11.51, -5.76, -1.9], ["Ir", 13.38, -3.84, -1.91], ["Ir", 15.33, -1.98, -1.91], ["Ir", 7.68, -11.47, 0.01], ["Ir", 9.6, -9.6, 0.01], ["Ir", 11.53, -7.71, 0.01], ["Ir", 13.41, -5.77, 0.01], ["Ir", 15.32, -3.83, 0.0], ["Ir", 7.67, -13.39, 1.93], ["Ir", 9.56, -11.44, 2.01], ["Ir", 11.42, -9.55, 1.99], ["Ir", 13.44, -7.69, 1.9], ["Ir", 15.31, -5.73, 1.93], ["Ir", 17.24, -3.82, 1.92], ["Ir", 13.4, -9.55, 3.86], ["Ir", 15.32, -7.67, 3.8], ["Ir", 17.24, -5.74, 3.82], ["Ir", 3.8, -5.75, -5.7], ["Ir", 5.75, -3.85, -5.72], ["Ir", 7.65, -1.9, -5.65], ["Ir", 3.78, -7.62, -3.8], ["Ir", 5.71, -5.78, -3.81], ["Ir", 7.65, -3.87, -3.85], ["Ir", 9.6, -1.91, -3.86], ["Ir", 11.51, -0.01, -3.82], ["Ir", 13.37, 1.94, -3.85], ["Ir", 5.75, -7.65, -1.89], ["Ir", 7.66, -5.72, -1.89], ["Ir", 9.61, -3.87, -1.9], ["Ir", 11.45, -1.93, -1.91], ["Ir", 13.33, -0.08, -1.92], ["Ir", 5.71, -9.59, 0.0], ["Ir", 7.67, -7.66, 0.03], ["Ir", 9.59, -5.74, 0.02], ["Ir", 11.51, -3.84, 0.01], ["Ir", 13.4, -1.93, 0.01], ["Ir", 5.76, -11.48, 1.94], ["Ir", 7.69, -9.57, 1.92], ["Ir", 9.6, -7.65, 1.94], ["Ir", 11.51, -5.77, 1.92], ["Ir", 13.42, -3.84, 1.9], ["Ir", 15.32, -1.88, 1.9], ["Ir", 7.66, -11.49, 3.85], ["Ir", 9.56, -9.54, 3.87], ["Ir", 11.51, -7.66, 3.85], ["Ir", 13.41, -5.74, 3.83], ["Ir", 15.33, -3.82, 3.82], ["Ir", 13.41, -7.64, 5.77], ["Ir", 15.33, -5.75, 5.73], ["Ir", 17.23, -3.83, 5.75], ["Ir", 15.32, 1.89, -5.74], ["Ir", 3.85, -3.82, -3.83], ["Ir", 5.72, -1.9, -3.82], ["Ir", 7.65, -0.01, -3.8], ["Ir", 3.9, -5.74, -1.89], ["Ir", 5.73, -3.84, -1.89], ["Ir", 9.57, -0.02, -1.9], ["Ir", 11.49, 1.91, -1.91], ["Ir", 13.4, 3.81, -1.91], ["Ir", 3.81, -7.64, -0.01], ["Ir", 5.74, -5.74, 0.03], ["Ir", 7.67, -3.85, 0.06], ["Ir", 9.59, -1.94, 0.0], ["Ir", 11.52, -0.02, 0.0], ["Ir", 13.34, 1.97, 0.04], ["Ir", 5.75, -7.64, 1.93], ["Ir", 7.66, -5.7, 1.94], ["Ir", 9.59, -3.84, 1.92], ["Ir", 11.5, -1.93, 1.92], ["Ir", 13.41, -0.01, 1.93], ["Ir", 5.73, -9.55, 3.85], ["Ir", 7.65, -7.62, 3.82], ["Ir", 9.63, -5.76, 3.79], ["Ir", 11.5, -3.83, 3.82], ["Ir", 13.39, -1.92, 3.83], ["Ir", 15.32, 0.0, 3.81], ["Ir", 5.76, -11.5, 5.76], ["Ir", 7.65, -9.55, 5.76], ["Ir", 9.57, -7.63, 5.75], ["Ir", 11.51, -5.75, 5.75], ["Ir", 13.38, -3.83, 5.77], ["Ir", 15.32, -1.92, 5.72], ["Ir", 11.49, -7.7, 7.67], ["Ir", 13.38, -5.78, 7.63], ["Ir", 15.34, -3.81, 7.61], ["Ir", 2.01, -3.75, -1.9], ["Ir", 3.88, -1.88, -1.89], ["Ir", 5.75, 0.0, -1.9], ["Ir", 3.85, -3.82, 0.04], ["Ir", 5.75, -1.92, 0.01], ["Ir", 7.66, -0.05, -0.01], ["Ir", 9.57, 1.91, 0.02], ["Ir", 11.51, 3.79, 0.02], ["Ir", 3.81, -5.74, 1.9], ["Ir", 5.76, -3.81, 1.95], ["Ir", 7.65, -1.9, 1.86], ["Ir", 9.57, -0.01, 1.9], ["Ir", 11.48, 1.9, 1.95], ["Ir", 3.84, -7.64, 3.83], ["Ir", 5.76, -5.71, 3.83], ["Ir", 9.62, -1.89, 3.77], ["Ir", 11.47, -0.02, 3.84], ["Ir", 5.76, -7.63, 5.74], ["Ir", 7.59, -5.75, 5.8], ["Ir", 11.46, -1.95, 5.74], ["Ir", 5.73, -9.57, 7.67], ["Ir", 7.64, -7.64, 7.69], ["Ir", 9.59, -5.76, 7.69], ["Ir", 1.91, -1.95, 0.0], ["Ir", 3.83, 0.0, 0.01], ["Ir", 5.75, 1.89, 0.0], ["Ir", 1.92, -3.83, 1.94], ["Ir", 3.82, -1.92, 1.92], ["Ir", 5.74, -0.01, 1.95], ["Ir", 3.85, -3.84, 3.84], ["Ir", 3.82, -5.74, 5.75], ["Ir", 3.82, -7.65, 7.66], ["Ir", 17.22, -1.91, -11.47]]}, "notes_on_the_results": {"doubts": ["In the relaxation up to 7 of a cell's atoms on sites moved by over 0.6 Å, so many of its defects may have changed their form, and the name says only how they began."]}, "run_times": ["relaxations with the learned potential PET-MAD, and not DFT, 4 runs (208 atoms): 32 to 138 s each on 4 vCPUs (AMD EPYC).", "PBEsol relaxation, in VASP, 5 runs (208 atoms): 2,159 to 11,971 s each on 32 vCPUs (AMD EPYC, Intel Xeon).", "r²SCAN single point with optical matrix elements, in VASP, 6 runs (208 atoms): 3,847 to 6,532 s each on 32 vCPUs (AMD EPYC).", "PBEsol single point with optical matrix elements, in VASP, 6 runs (208 atoms): 3,660 to 6,686 s each on 32 vCPUs (AMD EPYC).", "LDA single point with optical matrix elements, in VASP, 6 runs (208 atoms): 3,058 to 5,752 s each on 32 vCPUs (AMD EPYC, Intel Xeon)."]}